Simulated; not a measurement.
{"formula": "GaGeAsS", "space_group": "P3m1", "property": "refractive index and optical absorption", "method": {"name": "r²SCAN+rVV10 by independent particles, moved to HSE06's gap, without excitons, local fields, phonons or spin–orbit coupling", "program": "dft", "known_error": "In our tests on 54 crystals with direct gaps over 1.2 eV, it missed the refractive index measured below the gap by 3% on average, while Abbe numbers were about a quarter too high, and absorption near the edge was often only half the measured."}, "notes": ["Local fields would lower the index and the absorption most for light polarised perpendicular to its layers. In our tests on four layered semiconductors, that index less the one within the layers was 0.2 to 0.6 too high, so a large birefringence may be half the real one, and a small one many times too small or of the wrong sign.", "The onsets share the error of HSE06's gap. In our tests on 150 semiconductors to which it gave 1 to 4 eV, HSE06 missed the measured gap by 0.3 eV on average, and was up to about 1 eV too narrow in ionic ones.", "The remaining notes are on the crystal's structure and ground state.", "The gap in r²SCAN+rVV10 is typically 20 to 30% too narrow, by our tests."], "caution": "Some of these results are doubtful; see the notes after them.", "structure": {"cell": {"a": 3.701, "c": 7.781}, "sites": [["Ga", "1a", 0, 0, 0], ["Ge", "1a", 0, 0, 0.3117], ["As", "1b", "1/3", "2/3", 0.4587], ["S", "1c", "2/3", "1/3", 0.8719]], "relaxed_in": "r²SCAN+rVV10", "starting_structure": "a calculated one from the Alexandria database"}, "values": {"refractive_index_at_long_wavelengths": 2.95, "electronic_permittivity": 8.7, "refractive_index_at_589_nm": 3.31, "refractive_index_at_589_nm_by_polarisation": {"across c": 3.36, "along c": 3.2}, "birefringence_at_long_wavelengths": 0.125, "birefringence_at_589_nm": 0.166, "abbe_number": null, "onset_of_direct_absorption_at_1_per_μm_eV": 1.67, "onset_above_band_gap_eV": 0.14, "onset_of_direct_absorption_at_10_per_μm_eV": 2.7, "direct_absorption_at_589_nm_per_μm": 2.2, "efficiency_of_an_ideal_solar_cell_0.5_μm_thick_by_direct_absorption_percent": 25.3}, "ground_state": {"method": "r²SCAN+rVV10", "program": "dft", "energy_above_hull_meV_per_atom": 42, "magnetic_order": "none"}, "notes_on_the_results": {"notes": ["Every transition is moved up by 0.37 eV, which makes the least direct gap 1.53 eV, as in HSE06. That is also its band gap.", "The transition across r²SCAN+rVV10's least direct gap, at A, is allowed: its Kane energy 2|p|²/m is 2.25 eV, as a mean over polarisations (0.00 across c and 6.8 along c).", "Some polarisation reaches 1 per μm at 1.55 eV, and at 2.09 eV all of them do, a spread of 0.53 eV. By axis, it is first reached at 2.09 eV across c and 1.55 eV along c.", "Up to 9 eV, the mean ε₂, smoothed, has peaks of 14 at 4.2 eV and 16 at 5.4 eV.", "Light of 589 nm lies above the direct gap, so the index there is the real part of a complex one, which we haven't tested and which can change fast with the wavelength. The mean index rises by 0.3158 from 656 to 486 nm, for an Abbe number of 7.3, which doesn't count, since the crystal absorbs at or near those wavelengths.", "Sunlight (AM1.5G) offers 28.0 mA/cm² above the band gap of 1.53 eV, of which a film 500 nm thick on a mirror, with no reflection at its front, absorbs 22.4. With only the radiative loss of a perfect absorber with that gap, a film's efficiency would be 25.3%."]}, "run_times": {"this_property": ["HSE06 single point with band energies (4 atoms, 243 k-points, bands at 4 k-points): 24 s on 16 vCPUs (AMD EPYC).", "r²SCAN+rVV10 single point with independent-particle optics, 2 runs (4 atoms, 243 k-points): 11 s (1 k-point for the optics, 7 empty bands) and 71 s (18 empty bands) on 4 vCPUs (AMD EPYC).", "Together these used 12 vCPU-minutes."]}}